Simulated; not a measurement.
{"formula": "Sc4NiRh2Zn", "space_group": "R-3m", "property": "orbital make-up of the electronic states", "method": {"name": "r²SCAN, with Löwdin's projections of the states", "program": "our DFT code", "known_error": "In our tests on 61 crystals, our DFT code and VASP agreed within 0.05 eV on a centre and 1 point on a share nine times in ten, but another choice of orbitals often changes a share by 10 to 60% of itself, and typically moves a centre by 0.1 eV, or by 0.3 for an early metal's d and 0.7 for a metal's p."}, "notes": ["Our DFT code projects the states on free atoms' orbitals, made orthogonal by Löwdin's method, and our own script averages over energy, so counts and shares are approximate.", "A shell's centre is the mean energy of the middle 80% of its filled states, over all its element's atoms, and its marks are the means around their 10% and 90% points. Its count includes its share of the bonds, so a formally empty shell has one too.", "In our tests against measurement (in arXiv:1505.05245 and arXiv:2007.11150), r²SCAN put the d states of Zn and Cd 1.6 to 3.2 eV too high.", "Energies are from the Fermi level, and states are counted down to −12 eV, or −17 for Sc 3d and Zn 3d. A shell may have gaps between its marks, so its centre is a mean and needn't be a level. Weight in a distant band can pull a mark far out, and the centre too.", "Densities of states are of both spins, and are converged to about 5%, except beside narrow peaks and in dips. Those at the Fermi level are averaged over about 0.1 eV, so beside a steep edge they take in its tail.", "The rest of the states lies in shells that aren't named, such as most elements' outer s, or in no orbital, as between the atoms. Most metals' empty p shells aren't projected on, so their neighbours' counts and shares take in part of that weight.", "The d shell of Sc is wide enough to take in part of the neighbours' states, so its weight in the filled states and at the Fermi level can be too high."], "structure": {"cell": {"a": 4.56, "c": 22.408}, "sites": [["Sc", "6c", 0, 0, 0.1216], ["Sc", "6c", 0, 0, 0.3723], ["Ni", "3a", 0, 0, 0], ["Rh", "6c", 0, 0, 0.25], ["Zn", "3b", 0, 0, 0.5]], "relaxed_in": "r²SCAN", "starting_structure": "a calculated one from the Alexandria database"}, "values": {"filled_shells": {"Sc 3d": {"electrons_per_atom": 1.9, "centre_eV": -2.25, "lower_mark_eV": -4.1, "upper_mark_eV": -0.4}, "Ni 3d": {"electrons_per_atom": 8.9, "centre_eV": -2.06, "lower_mark_eV": -3.1, "upper_mark_eV": -1.4}, "Rh 4d": {"electrons_per_atom": 8.4, "centre_eV": -2.85, "lower_mark_eV": -3.7, "upper_mark_eV": -1.7}, "Zn 3d": {"electrons_per_atom": 9.9, "centre_eV": -7.52, "lower_mark_eV": -7.6, "upper_mark_eV": -7.5}}, "states_at_the_fermi_level_per_eV_per_atom": 0.56, "mean_states_per_eV_per_atom_in_ranges_from_the_fermi_level": {"−1.5 to 0 eV": 0.5, "−0.3 to 0 eV": 0.51, "0 to 0.3 eV": 0.6, "0 to 1.5 eV": 0.86}, "shares_at_the_fermi_level_percent": {"Sc 3d": 43, "Rh 4d": 16, "Ni 3d": 12, "the rest": 29}, "states_at_the_fermi_level_per_eV_per_atom_of_its_element": {"Sc 3d": 0.48, "Ni 3d": 0.52, "Rh 4d": 0.37, "Zn 3d": 0.009}}, "ground_state": {"method": "r²SCAN", "program": "our DFT code", "energy_above_hull_meV_per_atom": 30, "magnetic_order": "none"}, "notes_on_the_results": {"notes": ["Within 1.5 eV of the Fermi level the density of states, per eV and atom and averaged over about 0.1 eV, is highest (1.42) at the upper end of that range. Within 1.5 eV of the Fermi level it is lowest (0.41) at −0.95 eV."]}, "run_times": {"this_property": ["Our DFT code, r²SCAN single point with density of states (8 atoms, 9×9×9 k-mesh, 17×17×17 k-mesh for the density of states): 28 s on 16 vCPUs (AMD EPYC)."]}}